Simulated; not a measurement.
{"formula": "Ba5(BO3)3Cl", "space_group": "C222_1", "property": "band gap", "method": {"name": "HSE06, without phonons or spin–orbit coupling, but for the values that name the coupling", "program": "dft"}, "notes": ["Coordinates of k are in the reciprocal axes of the conventional cell."], "values": {"band_gap_eV": 5.35, "gap_type": "indirect", "valence_top_at": "zone-boundary point k = (0, 1, 0)", "conduction_bottom_at": "Γ", "least_direct_gap_eV": 5.46, "least_direct_gap_at": "Γ", "band_gap_with_spin_orbit_eV": 5.36}, "structure": {"cell": {"a": 10.491, "b": 14.918, "c": 7.914}, "sites": [["Ba", "4a", 0.2392, 0, 0], ["Ba", "4b", 0, 0.3631, 0.25], ["Ba", "4b", 0, 0.6411, 0.25], ["Ba", "8c", 0.1349, 0.1297, 0.5575], ["B", "4a", 0.6267, 0, 0], ["B", "8c", 0.1945, 0.2095, 0.9692], ["O", "4a", 0.4938, 0, 0], ["O", "8c", 0.1208, 0.1492, 0.8804], ["O", "8c", 0.1433, 0.2917, 0.0142], ["O", "8c", 0.1796, 0.3117, 0.5098], ["O", "8c", 0.1901, 0.4992, 0.8471], ["Cl", "4b", 0, 0.0471, 0.25]], "relaxed_in": "r²SCAN", "starting_structure": "a calculated one from the Materials Project"}, "ground_state": {"method": "r²SCAN", "program": "dft", "energy_above_hull_meV_per_atom": 0, "band_gap_eV": 4.28, "magnetic_order": "none"}, "notes_on_the_results": {"notes": ["The gap with spin–orbit coupling is HSE06's, plus the 0.01 eV that the coupling adds to the gap in r²SCAN on this structure."], "on_the_method": {"known_error": "In our tests on crystals other than halides to which it gave 4 to 6 eV, HSE06 missed 14 measured band gaps by 0.4 eV on average, nearly always too narrow, and 28 edges of absorption by as much, either way."}}, "run_times": {"this_property": ["HSE06 single point with band energies (36 atoms, 8 k-points, bands at 2 k-points): 71 s on 16 vCPUs (AMD EPYC).", "r²SCAN+SOC single point with band energies (36 atoms, 3×3×3 k-mesh, with a search for the band edges over many further k-points): 3.7 min on 16 vCPUs (AMD EPYC).", "Together these used 79 vCPU-minutes.", "Of these, the runs added for a study of the band edges with spin–orbit coupling (methods run: r²SCAN+SOC) used 60 vCPU-minutes.", "A calculation may also rest on runs that weren't added for it."]}}